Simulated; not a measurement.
{"formula": "PrMnB4", "space_group": "Pbam", "property": "magnetic ground state among collinear orders", "method": {"name": "r²SCAN", "program": "our DFT code", "known_error": "On metals of V to Ni other than oxides and halides in our tests, it told rightly whether a magnet has a net moment or is an antiferromagnet in 82 of 96, made strong magnets' net moments 14% too large on average, and gave moments to 13 of 22 that have no magnetic order. Its competing phases and elements may have used one too. Put on one zero, their energies agreed within 0.13 meV per atom in nine of ten, but about one magnetic run in fifty ended in another state."}, "notes": ["The moments are spins alone, and a site's is that within a sphere whose radius is about 0.4 of its atom's shortest bond.", "A label such as B2 counts that element's sites, in the structure's order.", "A real form can lie above another if it is made at high pressure or temperature. DFT can also misrank two forms, as r²SCAN puts rutile above anatase, and hcp Co above bcc.", "Pr is calculated as trivalent, with its 4f electrons held in the core, so their moment and levels are left out. Its PAW file is pslibrary's, regenerated with an added f projector that was set by agreement with VASP.", "r²SCAN can give a metal moments that are too large, or that the real one lacks, and can choose the wrong order."], "caution": "Some of these results are doubtful; see the notes after them.", "structure": {"cell": {"a": 6.089, "b": 11.819, "c": 3.568}, "sites": [["Pr", "4g", 0.1249, 0.1515, 0], ["Mn", "4g", 0.1311, 0.4149, 0], ["B", "4h", 0.0216, 0.6872, 0.5], ["B", "4h", 0.1106, 0.5453, 0.5], ["B", "4h", 0.1422, 0.9668, 0.5], ["B", "4h", 0.2211, 0.8175, 0.5]], "relaxed_in": "r²SCAN", "starting_structure": "a calculated one from the Materials Project"}, "values": {"magnetic_order_without_4f_moments": "antiferromagnetic", "kind_of_order_is_decided_in_this_method": true, "net_moment_without_4f_moments_μB_per_formula_unit": 0.0, "site_moments_without_4f_moments_μB": {"Mn": [2.62, -2.62, 2.58, -2.58], "B2": [0.05, -0.05], "B3": [0.03, -0.03], "B4": [0.04, -0.04]}, "list_of_orders": [{"order": "the ground state's order (spins opposed in none of the Mn–Mn pairs at 2.54 Å, none at 3.54 Å, 2/3 at 4.95 Å and 7/10 at 6.09 Å)", "energy_meV_per_magnetic_atom": -32}, {"order": "spins opposed in none of the Mn–Mn pairs at 2.54 Å, none at 3.54 Å, 2/3 at 4.95 Å and 3/5 at 6.09 Å", "energy_meV_per_magnetic_atom": -23}, {"order": "parallel spins", "energy_meV_per_magnetic_atom": 0}, {"order": "spins opposed in none of the Mn–Mn pairs at 2.54 Å, all at 3.54 Å, none at 4.95 Å and 3/5 at 6.09 Å", "energy_meV_per_magnetic_atom": 6.0}, {"order": "spins opposed in all of the Mn–Mn pairs at 2.54 Å, none at 3.54 Å, all at 4.95 Å and 3/5 at 6.09 Å", "energy_meV_per_magnetic_atom": 78}]}, "ground_state": {"method": "r²SCAN", "program": "our DFT code", "energy_above_hull_meV_per_atom": 60}, "notes_on_the_results": {"notes": ["By their coarse meshes of k-points, the list's energies can be several meV off.", "Another structure of this formula, one built by analogy with a form of PrNiB₄, in space group I4/mmm, lies 22 meV per atom below the crystal.", "Spins are parallel out to 4.40 Å, and opposed in all of the Mn–Mn pairs at 4.92 Å and in half at 4.95 Å. The spins form alternating (110) layers, 1.2 to 3.1 Å apart.", "This is the lowest state found from 19 collinear starts. The list's distances and energies, per Mn, are from rougher runs with fewer k-points, on the structure relaxed from parallel spins. With the two compared states relaxed and with the full k-points, this state lies 39 meV per Mn below parallel spins. The list leaves out further states, from +41 up."]}}